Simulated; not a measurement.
{"formula": "K2CrSe3", "space_group": "C2/c", "property": "band gap", "method": {"name": "HSE06, without phonons or spin–orbit coupling", "program": "dft", "known_error": "In our tests on 44 magnetic insulators of 3d metals, HSE06 missed the measured gap, mostly an edge of absorption, by 0.7 eV on average, and was usually too wide."}, "notes": ["HSE06 can open a false gap in a magnetic chalcogenide, pnictide or intermetallic compound of V, Cr, Fe, Co or Ni that is really a metal, or make a real gap far too wide: in one of our tests three times the measured one.", "The remaining notes are on the crystal's structure and ground state.", "r²SCAN+rVV10 can choose the wrong magnetic order, or give one to a crystal that really has none."], "caution": "The crystal's structure or ground state is in some doubt; see the notes after the results.", "structure": {"cell": {"a": 11.85, "b": 8.436, "c": 6.835, "beta": 97.88}, "sites": [["K", "8f", 0.1582, 0.1633, 0.1851], ["Cr", "4e", 0, 0.5778, 0.25], ["Se", "4e", 0, 0.8517, 0.25], ["Se", "8f", 0.1336, 0.4538, 0.4909]], "relaxed_in": "r²SCAN+rVV10", "starting_structure": "a calculated one from the Alexandria database"}, "values": {"band_gap_eV": 0.46, "gap_type": "direct", "valence_top_at": "Γ", "conduction_bottom_at": "Γ", "least_direct_gap_eV": 0.46}, "ground_state": {"method": "r²SCAN+rVV10", "program": "dft", "energy_above_hull_meV_per_atom": 88, "band_gap_eV": 0.07, "magnetic_order": "ferromagnetic", "kind_of_order_is_decided_in_this_method": false}, "notes_on_the_results": {"notes": ["Both edges belong to the majority spin.", "The remaining notes are on the crystal's structure and ground state.", "The magnetic order is undecided, since the lowest states are too close to rank with confidence.", "The gap depends on the order: in r²SCAN+rVV10 and on the same k-points, another state, with opposed spins and no net moment, has a gap of 0.28 eV.", "Calculated moments can open a gap as narrow as this crystal's in one that is really a metal, as r²SCAN's do in TaSe₂, though a real gap may also be wider."]}, "run_times": {"this_property": ["HSE06 single point with band energies, 2 runs (12 atoms, 3×3×3 k-mesh, bands at 5 k-points, spin-polarised): 70 s to 1.7 min each on 16 vCPUs (Intel Xeon).", "PBEsol+U single point, 6 runs (12 atoms, 9 k-points, spin-polarised): 6 to 13 s each on 4 vCPUs (Intel Xeon), summing to 55 s.", "PBEsol+U search for the lowest filling of the orbitals (12 atoms, 9 k-points, spin-polarised, light settings): 9 s on 4 vCPUs (Intel Xeon).", "HSE06 single point (12 atoms, 3×3×3 k-mesh, spin-polarised): 52 s on 16 vCPUs (Intel Xeon).", "Together these used 63 vCPU-minutes."]}}